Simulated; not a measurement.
{"formula": "Nb10Ge7", "space_group": "P-31m", "property": "orbital make-up of the electronic states", "method": {"name": "r²SCAN, with Löwdin's projections of the states", "program": "our DFT code", "known_error": "In our tests on 61 crystals, our DFT code and VASP agreed within 0.05 eV on a centre and 1 point on a share nine times in ten, but another choice of orbitals often changes a share by 10 to 60% of itself, and typically moves a centre by 0.1 eV, or by 0.3 for an early metal's d and 0.7 for a metal's p."}, "notes": ["Our DFT code projects the states on free atoms' orbitals, made orthogonal by Löwdin's method, and our own script averages over energy, so counts and shares are approximate.", "A shell's centre is the mean energy of the middle 80% of its filled states, over all its element's atoms, and its marks are the means around their 10% and 90% points. Its count includes its share of the bonds, so a formally empty shell has one too.", "Energies are from the Fermi level, and states are counted down to −17 eV. A shell may have gaps between its marks, so its centre is a mean and needn't be a level. Weight in a distant band can pull a mark far out, and the centre too.", "Densities of states are of both spins, and are converged to about 5%, except beside narrow peaks and in dips. Those at the Fermi level are averaged over about 0.1 eV, so beside a steep edge they take in its tail.", "The rest of the states lies in shells that aren't named, such as most elements' outer s, or in no orbital, as between the atoms. Most metals' empty p shells aren't projected on, so their neighbours' counts and shares take in part of that weight."], "values": {"filled_shells": {"Nb 4d": {"electrons_per_atom": 4.3, "centre_eV": -2.66, "lower_mark_eV": -6.4, "upper_mark_eV": -0.7}, "Ge 4s": {"electrons_per_atom": 1.2, "centre_eV": -9.71, "lower_mark_eV": -10.9, "upper_mark_eV": -6.7}, "Ge 4p": {"electrons_per_atom": 2.8, "centre_eV": -3.76, "lower_mark_eV": -5.9, "upper_mark_eV": -1.9}}, "states_at_the_fermi_level_per_eV_per_atom": 0.57, "mean_states_per_eV_per_atom_in_ranges_from_the_fermi_level": {"−1.5 to 0 eV": 0.43, "−0.3 to 0 eV": 0.49, "0 to 0.3 eV": 0.5, "0 to 1.5 eV": 0.74}, "shares_at_the_fermi_level_percent": {"Nb 4d": 86, "Ge 4p": 8, "Ge 4s": 1, "the rest": 4}, "states_at_the_fermi_level_per_eV_per_atom_of_its_element": {"Nb 4d": 0.84, "Ge 4s": 0.011, "Ge 4p": 0.12}}, "structure": {"cell": {"a": 7.807, "c": 5.39}, "sites": [["Nb", "2c", "1/3", "2/3", 0], ["Nb", "2d", "1/3", "2/3", 0.5], ["Nb", "6k", 0.2628, 0, 0.2716], ["Ge", "1a", 0, 0, 0], ["Ge", "6k", 0.391, 0, 0.7536]], "relaxed_in": "r²SCAN", "starting_structure": "a calculated one from the Materials Project"}, "ground_state": {"method": "r²SCAN", "program": "our DFT code", "energy_above_hull_meV_per_atom": 8, "magnetic_order": "none"}, "notes_on_the_results": {"notes": ["Within 1.5 eV of the Fermi level the density of states, per eV and atom and averaged over about 0.1 eV, is highest (1.07) at +1.25 eV. Within 1.5 eV of the Fermi level it is lowest (0.34) at −1.00 eV."]}, "run_times": {"this_property": ["Our DFT code, r²SCAN single point with density of states (17 atoms, 252 k-points, 1,200-point k-mesh for the density of states): 36 s on 16 vCPUs (AMD EPYC)."]}}